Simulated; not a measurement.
{"series": "Guests put into the same voids of amorphous Ti₄₂Si₈N₅₀, in which only the guest changes", "guest": "Y", "host": "amorphous Ti₄₂Si₈N₅₀", "what": "One extra Y atom, put in turn into each cell's roomiest void and the roomiest that lies 4.5 Å or more from that, and the lowest way that was found out of the place in which it comes to rest. That can be the site of a host atom, which it has pushed away. These are single hops, often uphill or with neighbours moving too, and not a path across the film.", "method": "Plane-wave PAW DFT in our DFT code, in neutral cells at the host's own lattice, with a Gaussian smearing of 0.1 eV and no vibrational terms. r²SCAN relaxed the atoms to about 0.025 eV/Å, and ran climbing-image elastic bands to 0.06, at the one k-point (¼, ¼, ¼) and without the program's default test that a top has only one unstable direction. Its energies are single points with a search for lower electronic states, on a shifted 2×2×2 mesh, with a smooth cutoff centred on 510 eV, and are extrapolated to no smearing. PBEsol and RPBE have the same structures, scaled to the host's volume in that functional, with no relaxation or search of their own, so a very low barrier can come out negative. They start from r²SCAN's state, or for a foreign guest from V to Ni afresh, with a moment on it.", "search": "The learned potential PET-MAD-S 1.6 let the guest fall, up to six times, to any lower state that it found within 2 Å or behind a barrier under 0.3 eV. It then pulled it in up to 16 directions until it rested in a well 2 Å or more away, and relaxed up to six of those paths. r²SCAN ran up to four of the lowest. From r²SCAN's start, another learned potential then made bands to up to 32 points around the guest, and r²SCAN ran up to three of the lowest. Where r²SCAN met a lower start, both searches proposed again from there, for up to six rounds in all. r²SCAN's lowest band from the last start that moves the guest 1.8 Å or more is given, with any that ends in a well preferred.", "definitions": "The solution energy is the cell's with the guest, less the host's and that of an atom of the guest's element. Where the host relaxed to a lower state once the guest was taken out, that state is the reference (host_settled_by_eV). The barrier is the path's top over its start, and the top over the element is the sum of those two. Any settling of the glass along the path counts in its top and end. An element's reference is its crystal, relaxed in each functional: hexagonal close-packed Y (μB an atom: 0.7 in r²SCAN, though the real metal is no magnet). A rate is (kT/h) exp(−barrier/kT), with that prefactor assumed, for a guest that is already at the start. It ignores the hop back, and so is no rate of diffusion. Neighbours lie within 0.45 Å of the sum of the two covalent radii. Charges and volumes are Bader's, and are null where the program warned of unstable basins at or beside the guest, and for Be, whose charges proved erratic. Moments are Hirshfeld's, and in a host that is otherwise no magnet a small one on the cell alone may be an artefact. atoms_near lists those within 3.6 Å of the guest, by their x, y and z from it in Å. band is at the one k-point, and gives each image's distance of the guest from its start in Å, and its energy in eV. Of the other bands, an unfinished one was usually stopped as too high, so its top is no saddle, and one to no well ends under 0.05 eV below its top. band's_warnings are the program's own codes. estimated_change_at_a_relaxed_volume_eV comes from the pressures and the bulk modulus, and isn't included in any value.", "lab_check": "This missed its check. It rests on three loose measurements of Cu's activation energy, with a mark of 25% on average. The last probably includes the energy of solution, and our mean top over the element is 58% under it. We found no value that we could use for amorphous Ta–N, Ta–Si–N, Ti–Si–N, W–N or a carbide. In 32 scored cases in metallic glasses the same barrier was on average 53% off, and too low in all. So these single hops' barriers and rates shouldn't be taken for those of long-range diffusion. No solution energy was checked.", "known_errors": "Sites differ, so in nitrides and carbides a case's mean solution energy has a standard error of about 0.24 eV (34% of its typical size), and its mean barrier one of 0.23 eV (18%). In other hosts those are 0.16 eV (26%) and 0.18 eV (16%). A missed path leaves a barrier too high, and a missed site leaves a solution energy too high and usually its barrier too low. A settling of the glass that no run exposed counts as binding, and leaves a solution energy too low. The later rounds of the search lowered the first round's top by over 0.1 eV in 161 of 791 voids. In 5% of hops the motion across the top is chiefly the host's, so the barrier of the guest's own step may differ. In 15 cases, a search twice as hard from another seed moved 90 solution energies by a mean of 0.24 eV (31% of their mean size): 22 down and 14 up by over 0.1 eV, and at worst by 2.0. It moved 88 barriers by a mean of 0.29 eV (22% of their mean size): 22 down and 24 up by over 0.1 eV, and at worst by 2.5. It moved those 15 cases' mean barriers by a mean of 0.16 eV (12% of their mean size). Going from the one k-point to the mesh moved 1309 barriers of voids and vacancies by a mean of 0.05 eV (5% of their mean size), and a 3×3×3 mesh then moved 16 voids' barriers by a mean of 0.02 eV (1% of their mean size). VASP's r²SCAN, on the same structures, differed from 23 barriers by a mean of 0.005 eV (0.5% of their mean size). The test of a top's order left 13 voids' barriers unchanged, 12 of them in metallic glasses. Three more, in trial cells of nitrides, gave no comparison, as the repeat found a lower start. No larger cell was tried.", "the_host": {"cells": "3 periodic cells with no surface, chosen from four or five for a low energy and no strong Bragg peak, though so small a cell can be partly ordered or demixed. Learned potentials quenched them from the melt (NEP89, under 1 GPa, at about 100 and 400 K/ps; PET-MAD-S 1.6 at about 200 K/ps), with springs to keep hot anions from pairing. The learned PET-MAD-S 1.6 annealed each briefly and kept whichever of 560 or more local disturbances, swaps of unlike atoms among them, lowered it, and r²SCAN relaxed it to about zero stress. Such a glass can still settle further, and a deposited film can be more porous, less pure or crystalline.", "atoms_in_a_cell": {"N": 60, "Si": 10, "Ti": 50}, "in_r²SCAN_without_spin": {"density_g_cm3": 4.37, "one_cell's_rough_bulk_modulus_GPa": 180, "states_at_the_Fermi_level_per_eV_and_atom": 0.34, "mean_Bader_charges_e": {"N": -1.82, "Si": 1.97, "Ti": 1.79}}}, "over_the_voids": {"solution_energy_eV": {"count": 6, "mean": {"r²SCAN": -1.6, "PBEsol": -1.97, "RPBE": -1.23}, "r²SCAN's_range": [-3.25, -0.08], "r²SCAN's_standard_error": 0.44, "methods'_agreement_beyond_0.05_eV": {"on_each_member's_sign": {"agree": 5, "disagree": 1}, "on_each_pair's_order": {"agree": 15, "disagree": 0}}}, "barrier_eV": {"count": 6, "mean": {"r²SCAN": 2.2, "PBEsol": 2.01, "RPBE": 2.02}, "r²SCAN's_range": [1.04, 3.49], "r²SCAN's_standard_error": 0.34, "methods'_agreement_beyond_0.05_eV": {"on_each_member's_sign": {"agree": 6, "disagree": 0}, "on_each_pair's_order": {"agree": 13, "disagree": 0, "too_close_to_tell": 2}}}, "top_over_the_element_eV": {"count": 6, "mean": {"r²SCAN": 0.6, "PBEsol": 0.04, "RPBE": 0.78}, "r²SCAN's_range": [0.18, 1.93], "r²SCAN's_standard_error": 0.28, "methods'_agreement_beyond_0.05_eV": {"on_each_member's_sign": {"agree": 2, "disagree": 4}, "on_each_pair's_order": {"agree": 11, "disagree": 1, "too_close_to_tell": 3}}}}, "voids": [{"cell": 1, "solution_energy_eV": {"r²SCAN": -1.93, "PBEsol": -2.26, "RPBE": -1.45}, "barrier_eV": {"r²SCAN": 2.62, "PBEsol": 2.85, "RPBE": 2.2}, "top_over_the_element_eV": {"r²SCAN": 0.69, "PBEsol": 0.59, "RPBE": 0.74}, "end_over_start_eV": {"r²SCAN": 1.58, "PBEsol": 1.89, "RPBE": 1.55}, "log10_of_the_hop's_rate_per_s": {"100 °C": {"r²SCAN": -22.5, "PBEsol": -25.5, "RPBE": -16.8, "spread": 8.7}, "400 °C": {"r²SCAN": -6.5, "PBEsol": -8.2, "RPBE": -3.3, "spread": 4.9}}, "in_r²SCAN": {"start's_distance_from_the_void_Å": 0.3, "at_the_start": {"neighbours": {"N": {"count": 7, "shortest_Å": 2.33, "mean_Å": 2.49}, "Si": {"count": 3, "shortest_Å": 2.77, "mean_Å": 2.89}, "Ti": {"count": 9, "shortest_Å": 2.93, "mean_Å": 3.4}}, "charge_e": 1.93, "volume_Å³": 12.7, "moment_μB": 0.0, "cell's_moment_μB": 0.3, "atoms_near": "N -1.95 -1.15 0.55; N -1.26 1.88 -0.77; N 1.61 1.07 -1.48; N 0.27 -1.46 -1.95; N 2.02 0.68 1.47; N -0.65 1.47 2.07; N 0.50 -1.13 2.32; Si 0.66 0.57 2.63; Ti -2.48 1.03 1.16; Si 1.59 -0.40 -2.44; Si 2.65 1.32 -0.05; Ti -1.29 -2.53 -1.03; N 2.57 -1.69 0.00; Ti 0.46 2.98 -0.87; Ti -0.72 -2.59 1.79; Ti 2.47 -1.41 1.88; Ti 1.55 -2.91 -1.05; N -2.39 -0.63 -2.43"}, "host_atoms_displaced_over_1_Å_at_the_start": {}, "rise_in_the_cell's_pressure_on_insertion_GPa": 1.13, "estimated_change_at_a_relaxed_volume_eV": {"solution_energy": -0.03, "barrier": -0.16}, "at_the_top": {"neighbours": {"N": {"count": 8, "shortest_Å": 2.3, "mean_Å": 2.57}, "Si": {"count": 3, "shortest_Å": 2.73, "mean_Å": 2.78}, "Ti": {"count": 9, "shortest_Å": 3.11, "mean_Å": 3.53}}, "charge_e": 2.04, "volume_Å³": 12.9, "moment_μB": 0.0, "atoms_near": "N -0.69 -1.22 1.82; N 1.46 -1.90 -0.04; N -0.75 -1.54 -1.69; N 0.47 1.02 -2.13; N 0.57 1.27 2.01; N 0.83 2.55 -0.20; Si -0.75 0.34 2.60; Si 1.90 1.66 -1.22; Si 0.27 -0.62 -2.73; N 2.81 0.33 -0.66; N -2.41 1.62 -0.95; Ti 0.99 -2.31 1.83; N -2.08 1.22 2.04; Ti -0.84 2.79 -1.30; Ti 0.41 -3.13 -1.10; Ti 0.00 3.17 1.51"}, "moving_most_across_the_top": "the guest", "at_the_end": {"neighbours": {"N": {"count": 7, "shortest_Å": 2.31, "mean_Å": 2.49}, "Si": {"count": 3, "shortest_Å": 2.82, "mean_Å": 3.01}, "Ti": {"count": 9, "shortest_Å": 3.06, "mean_Å": 3.37}}, "charge_e": 2.0, "volume_Å³": 12.9, "moment_μB": 0.0}, "jump_Å": 2.59, "neighbours_left_behind": 10, "other_atoms_that_moved_over_1_Å": ["Ti 1.7", "N 1.5", "Ti 1.4", "N 1.3", "N 1.2", "N 1.2", "Ti 1.2", "N 1.1", "Ti 1.1", "N 1.1", "Si 1.1"], "band": [[0.0, 0.0], [0.2, 1.03], [0.1, 1.44], [0.1, 1.37], [0.4, 1.84], [1.3, 2.66], [1.8, 2.36], [2.0, 2.36], [2.2, 2.17], [2.2, 1.83], [2.6, 1.48]], "other_bands'_tops_eV": ["2.66", "3.33 (unfinished)", "3.33 (unfinished)", "4.30 (unfinished)"], "moved_with_spin": false, "rise_in_the_cell's_pressure_from_start_to_top_GPa": 1.73}}, {"cell": 1, "solution_energy_eV": {"r²SCAN": -2.02, "PBEsol": -2.41, "RPBE": -1.54}, "barrier_eV": {"r²SCAN": 2.27, "PBEsol": 2.13, "RPBE": 2.02}, "top_over_the_element_eV": {"r²SCAN": 0.26, "PBEsol": -0.28, "RPBE": 0.48}, "end_over_start_eV": {"r²SCAN": 1.63, "PBEsol": 1.63, "RPBE": 1.39}, "log10_of_the_hop's_rate_per_s": {"100 °C": {"r²SCAN": -17.8, "PBEsol": -15.9, "RPBE": -14.4, "spread": 3.4}, "400 °C": {"r²SCAN": -3.9, "PBEsol": -2.8, "RPBE": -2.0, "spread": 1.9}}, "in_r²SCAN": {"start's_distance_from_the_void_Å": 0.2, "at_the_start": {"neighbours": {"N": {"count": 7, "shortest_Å": 2.31, "mean_Å": 2.55}, "Si": {"count": 2, "shortest_Å": 2.83, "mean_Å": 3.04}, "Ti": {"count": 11, "shortest_Å": 2.98, "mean_Å": 3.33}}, "charge_e": 1.92, "volume_Å³": 13.3, "moment_μB": 0.0, "atoms_near": "N 0.96 1.19 -1.73; N 0.79 1.00 1.94; N -0.17 -2.28 -0.52; N -2.01 0.09 -1.35; N -0.72 2.40 0.31; Si 2.42 0.38 -1.41; N 2.31 -1.36 -1.16; Ti -1.57 1.49 2.05; N 0.54 -2.01 2.14; Ti -1.70 -1.78 -1.77; Ti -0.68 0.83 -3.01; Si 2.56 1.02 1.73; N 3.19 0.66 0.18; Ti -2.40 2.07 -0.80; Ti 1.65 -2.80 0.56; Ti 0.83 -0.56 3.23; Ti 0.29 3.16 -1.24; Ti -1.27 -3.01 0.97; Ti 0.89 3.01 1.44; Ti 1.08 -2.70 -2.01"}, "host_atoms_displaced_over_1_Å_at_the_start": {}, "rise_in_the_cell's_pressure_on_insertion_GPa": 0.68, "estimated_change_at_a_relaxed_volume_eV": {"solution_energy": -0.01, "barrier": -0.04}, "at_the_top": {"neighbours": {"N": {"count": 5, "shortest_Å": 2.16, "mean_Å": 2.41}, "Si": {"count": 1, "shortest_Å": 2.7, "mean_Å": 2.7}, "Ti": {"count": 7, "shortest_Å": 2.88, "mean_Å": 3.11}}, "charge_e": 1.78, "volume_Å³": 13.8, "moment_μB": 0.0, "cell's_moment_μB": 0.8, "atoms_near": "N 0.90 -0.86 -1.76; N -1.04 -1.07 1.71; N 1.93 -0.39 1.17; N -1.89 -0.66 -1.11; Si -0.96 0.59 2.46; Ti -0.66 -0.19 -2.80; Ti 2.75 -0.98 -0.67; Ti -0.48 2.82 0.92; N -1.06 1.63 -2.35; Ti -2.77 1.14 -0.77; Ti -2.74 -1.39 0.56; Ti 1.90 1.08 2.32; N 1.68 2.60 0.96; N -0.75 -3.27 -0.45; Ti 0.09 -3.23 1.32"}, "moving_most_across_the_top": "N, 4.0 Å from the guest", "at_the_end": {"neighbours": {"N": {"count": 5, "shortest_Å": 2.17, "mean_Å": 2.27}, "Si": {"count": 2, "shortest_Å": 3.13, "mean_Å": 3.3}, "Ti": {"count": 9, "shortest_Å": 3.01, "mean_Å": 3.29}}, "charge_e": 1.9, "volume_Å³": 13.1, "moment_μB": 0.0, "cell's_moment_μB": 0.8}, "jump_Å": 3.09, "neighbours_left_behind": 13, "other_atoms_that_moved_over_1_Å": ["Ti 2.9", "Ti 1.1", "N 1.1"], "band": [[0.0, 0.0], [0.2, 0.69], [1.0, 1.56], [1.5, 1.64], [1.6, 1.91], [1.7, 2.31], [2.1, 2.33], [2.3, 2.19], [2.7, 2.03], [3.0, 1.99], [3.1, 1.58]], "other_bands'_tops_eV": ["2.93 (unfinished)", "3.88 (unfinished)", "4.45 (unfinished)"], "moved_with_spin": false, "rise_in_the_cell's_pressure_from_start_to_top_GPa": 0.85}}, {"cell": 2, "doubts": ["Some of these results are doubtful; see the notes after them."], "solution_energy_eV": {"r²SCAN": -3.25, "PBEsol": -3.49, "RPBE": -2.76}, "barrier_eV": {"r²SCAN": 3.49, "PBEsol": 2.84, "RPBE": 3.26}, "top_over_the_element_eV": {"PBEsol": -0.65, "RPBE": 0.5}, "end_over_start_eV": {"PBEsol": 2.74, "RPBE": 3.13}, "log10_of_the_hop's_rate_per_s": {"100 °C": {"r²SCAN": -34.3, "PBEsol": -25.5, "RPBE": -31.1, "spread": 8.8}, "400 °C": {"r²SCAN": -13.0, "PBEsol": -8.1, "RPBE": -11.2, "spread": 4.9}}, "host_settled_by_eV": {"r²SCAN": 0.56}, "in_r²SCAN": {"start's_distance_from_the_void_Å": 0.8, "at_the_start": {"neighbours": {"N": {"count": 4, "shortest_Å": 2.28, "mean_Å": 2.39}, "Si": {"count": 3, "shortest_Å": 2.92, "mean_Å": 2.97}, "Ti": {"count": 9, "shortest_Å": 2.91, "mean_Å": 3.55}}, "charge_e": 1.88, "volume_Å³": 14.6, "moment_μB": 0.0, "atoms_near": "N -1.29 -1.26 -1.39; N 1.56 1.69 0.13; N 0.94 -2.04 0.73; N -0.05 1.71 -1.97; Ti -1.18 -2.63 0.42; Si -2.14 -0.18 1.98; Si 1.68 1.90 -1.55; Si -2.89 0.86 0.05; Ti -1.77 0.50 -2.68; Ti 0.28 3.04 1.30; Ti 2.94 -1.60 1.19; Ti 2.79 1.61 1.52; N 2.57 -0.05 2.50"}, "host_atoms_displaced_over_1_Å_at_the_start": {"N": 3, "Si": 1, "Ti": 3}, "rise_in_the_cell's_pressure_on_insertion_GPa": 1.21, "estimated_change_at_a_relaxed_volume_eV": {"solution_energy": 0.02, "barrier": -0.01}, "at_the_top": {"neighbours": {"N": {"count": 5, "shortest_Å": 2.18, "mean_Å": 2.44}, "Si": {"count": 2, "shortest_Å": 2.66, "mean_Å": 2.87}, "Ti": {"count": 8, "shortest_Å": 2.63, "mean_Å": 3.35}}, "charge_e": 1.89, "volume_Å³": 14.1, "moment_μB": 0.0, "atoms_near": "N -0.80 2.03 0.08; N 0.09 -0.68 2.20; N -0.49 0.36 -2.32; N 1.90 1.20 0.98; Ti 0.62 -2.35 1.00; Si -1.16 1.79 -1.58; N -1.41 -2.46 0.47; Si 1.58 -2.23 -1.41; N 2.43 0.32 -1.91; Ti 3.09 -0.41 -0.08; Ti 0.70 2.77 1.56; Ti 2.00 -0.16 2.65; N 2.57 -1.64 1.40; Ti -1.02 0.58 3.27; Ti -0.38 -1.32 -3.26"}, "moving_most_across_the_top": "the guest", "at_the_end": {"neighbours": {"N": {"count": 5, "shortest_Å": 2.23, "mean_Å": 2.36}, "Si": {"count": 3, "shortest_Å": 2.65, "mean_Å": 3.02}, "Ti": {"count": 7, "shortest_Å": 2.75, "mean_Å": 3.23}}, "charge_e": 1.87, "volume_Å³": 13.2, "moment_μB": 0.0}, "jump_Å": 3.06, "neighbours_left_behind": 11, "other_atoms_that_moved_over_1_Å": ["Ti 1.7"], "band": [[0.0, 0.0], [0.1, 0.24], [0.1, 0.81], [0.4, 1.16], [0.9, 2.07], [1.7, 2.96], [2.5, 3.48], [3.1, 3.37]], "other_bands'_tops_eV": ["2.36 (to no well)", "5.02 (unfinished)"], "moved_with_spin": false, "rise_in_the_cell's_pressure_from_start_to_top_GPa": -1.06}, "notes_on_the_results": {"doubts": ["The guest was still finding lower places when its search ended, so fewer ways out of the last were tried.", "The host settled by 0.6 eV around this guest, so its cell is no longer quite the one that other guests met."]}}, {"cell": 2, "took_the_site_of_a_host_atom": "Si", "solution_energy_eV": {"r²SCAN": -0.08, "PBEsol": -0.4, "RPBE": 0.16}, "barrier_eV": {"r²SCAN": 2.01, "PBEsol": 1.67, "RPBE": 1.81}, "top_over_the_element_eV": {"r²SCAN": 1.93, "PBEsol": 1.27, "RPBE": 1.97}, "end_over_start_eV": {"r²SCAN": 0.82, "PBEsol": 0.46, "RPBE": 0.62}, "log10_of_the_hop's_rate_per_s": {"100 °C": {"r²SCAN": -14.3, "PBEsol": -9.6, "RPBE": -11.6, "spread": 4.7}, "400 °C": {"r²SCAN": -1.9, "PBEsol": 0.7, "RPBE": -0.4, "spread": 2.6}}, "in_r²SCAN": {"start's_distance_from_the_void_Å": 1.9, "at_the_start": {"neighbours": {"N": {"count": 5, "shortest_Å": 2.12, "mean_Å": 2.37}, "Si": {"count": 2, "shortest_Å": 2.91, "mean_Å": 3.04}, "Ti": {"count": 8, "shortest_Å": 2.86, "mean_Å": 3.29}}, "charge_e": 1.96, "volume_Å³": 13.2, "moment_μB": 0.0, "atoms_near": "N 1.89 0.74 0.61; N -0.57 1.63 -1.39; N -0.62 -2.16 -0.50; N -0.93 1.81 1.42; N 0.93 -1.54 2.02; Ti -2.30 -1.70 0.14; Si 2.10 -0.30 1.98; N -2.33 -0.79 1.85; Si 1.72 -0.95 -2.49; Ti -2.75 0.98 1.26; Ti 1.02 2.40 1.85; Ti 0.41 1.42 -3.02; Ti -2.39 1.30 -1.97; Ti -1.05 3.19 -0.14; Ti -0.27 -3.06 1.49; Ti 0.76 -3.27 -1.23"}, "host_atoms_displaced_over_1_Å_at_the_start": {"N": 1, "Si": 1}, "rise_in_the_cell's_pressure_on_insertion_GPa": 1.56, "estimated_change_at_a_relaxed_volume_eV": {"solution_energy": -0.05, "barrier": 0.03}, "at_the_top": {"neighbours": {"N": {"count": 5, "shortest_Å": 2.06, "mean_Å": 2.52}, "Si": {"count": 2, "shortest_Å": 2.71, "mean_Å": 2.9}, "Ti": {"count": 7, "shortest_Å": 2.81, "mean_Å": 3.44}}, "charge_e": 1.94, "volume_Å³": 13.6, "moment_μB": 0.0, "atoms_near": "N 1.06 -0.31 1.73; N -1.68 0.97 -0.82; Si 0.92 -1.93 -1.67; N 1.00 1.42 -2.11; Ti -0.71 0.49 -2.67; N -0.91 -2.57 0.70; N 0.09 2.63 1.22; Ti 0.03 1.38 2.73; N -1.89 0.95 2.22; Si 2.79 -0.30 1.29; N 2.88 1.21 0.37; Ti -2.01 2.40 0.68; Si 1.20 -1.37 3.04; Ti -3.34 0.32 -1.28"}, "moving_most_across_the_top": "the guest", "at_the_end": {"neighbours": {"N": {"count": 5, "shortest_Å": 2.13, "mean_Å": 2.27}, "Si": {"count": 2, "shortest_Å": 2.83, "mean_Å": 2.92}, "Ti": {"count": 6, "shortest_Å": 2.81, "mean_Å": 3.09}}, "charge_e": 1.92, "volume_Å³": 12.3, "moment_μB": 0.0}, "jump_Å": 2.48, "neighbours_left_behind": 9, "other_atoms_that_moved_over_1_Å": [], "band": [[0.0, 0.0], [0.1, 0.17], [0.1, 0.1], [0.2, 0.11], [0.4, 0.19], [0.5, 0.33], [0.9, 1.09], [1.5, 1.95], [2.2, 1.12], [2.5, 0.74]], "other_bands'_tops_eV": ["2.12", "2.39 (unfinished)", "2.46 (unfinished)", "3.50 (unfinished)"], "moved_with_spin": false, "rise_in_the_cell's_pressure_from_start_to_top_GPa": -0.53}}, {"cell": 3, "solution_energy_eV": {"r²SCAN": -1.45, "PBEsol": -1.9, "RPBE": -1.13}, "barrier_eV": {"r²SCAN": 1.74, "PBEsol": 1.65, "RPBE": 1.86}, "top_over_the_element_eV": {"r²SCAN": 0.29, "PBEsol": -0.25, "RPBE": 0.73}, "end_over_start_eV": {"r²SCAN": 1.39, "PBEsol": 1.33, "RPBE": 1.53}, "log10_of_the_hop's_rate_per_s": {"100 °C": {"r²SCAN": -10.6, "PBEsol": -9.4, "RPBE": -12.2, "spread": 2.8}, "400 °C": {"r²SCAN": 0.1, "PBEsol": 0.8, "RPBE": -0.7, "spread": 1.5}}, "in_r²SCAN": {"start's_distance_from_the_void_Å": 0.3, "at_the_start": {"neighbours": {"N": {"count": 7, "shortest_Å": 2.32, "mean_Å": 2.54}, "Si": {"count": 1, "shortest_Å": 2.85, "mean_Å": 2.85}, "Ti": {"count": 9, "shortest_Å": 2.92, "mean_Å": 3.25}}, "charge_e": 1.84, "volume_Å³": 13.5, "moment_μB": 0.0, "atoms_near": "N 2.13 0.13 -0.91; N 0.32 -1.09 2.02; N -2.24 0.76 0.15; N 0.53 1.70 1.69; N 0.40 -2.59 -0.59; N -0.45 2.04 -1.73; Si 0.19 0.43 2.81; Ti -2.68 -0.82 -0.82; Ti 0.76 -1.55 -2.37; N -1.39 -1.19 -2.31; Ti 2.52 1.66 0.64; Ti 1.45 1.67 -2.20; Ti -1.79 1.92 1.74; Ti 0.24 -2.93 1.34; Ti 0.26 3.49 -0.23; N -1.48 0.31 3.18; Ti -1.18 0.64 -3.27"}, "host_atoms_displaced_over_1_Å_at_the_start": {"N": 1}, "rise_in_the_cell's_pressure_on_insertion_GPa": 1.77, "estimated_change_at_a_relaxed_volume_eV": {"solution_energy": -0.08, "barrier": 0.07}, "at_the_top": {"neighbours": {"N": {"count": 6, "shortest_Å": 2.22, "mean_Å": 2.41}, "Si": {"count": 1, "shortest_Å": 2.9, "mean_Å": 2.9}, "Ti": {"count": 8, "shortest_Å": 2.94, "mean_Å": 3.14}}, "charge_e": 1.84, "volume_Å³": 13.4, "moment_μB": 0.0, "cell's_moment_μB": 0.8, "atoms_near": "N -1.27 -0.47 1.75; N 0.63 1.25 -1.81; N -0.83 -1.70 -1.36; N 0.73 -2.11 1.06; N 1.50 0.60 1.89; N -0.97 2.33 0.94; Si -1.39 1.24 2.22; Ti 2.48 -1.18 1.05; Ti 0.90 2.82 -0.13; Ti -1.20 -2.51 1.20; Ti -0.76 -0.20 -2.94; Ti 0.44 -0.60 3.02; Ti 0.93 -2.40 -1.85; N 2.66 -1.37 -1.13; Ti 2.67 0.83 -1.56"}, "moving_most_across_the_top": "Ti, 3.2 Å from the guest", "at_the_end": {"neighbours": {"N": {"count": 6, "shortest_Å": 2.28, "mean_Å": 2.4}, "Si": {"count": 1, "shortest_Å": 3.22, "mean_Å": 3.22}, "Ti": {"count": 8, "shortest_Å": 2.8, "mean_Å": 3.18}}, "charge_e": 1.92, "volume_Å³": 13.2, "moment_μB": 0.0, "cell's_moment_μB": 0.9}, "jump_Å": 2.32, "neighbours_left_behind": 10, "other_atoms_that_moved_over_1_Å": ["Ti 1.5", "N 1.4", "N 1.1"], "band": [[0.0, 0.0], [0.2, 0.38], [1.0, 1.22], [1.7, 1.48], [1.8, 1.11], [2.0, 1.75], [2.3, 1.37]], "moved_with_spin": false, "rise_in_the_cell's_pressure_from_start_to_top_GPa": -1.14}}, {"cell": 3, "solution_energy_eV": {"r²SCAN": -0.86, "PBEsol": -1.37, "RPBE": -0.69}, "barrier_eV": {"r²SCAN": 1.04, "PBEsol": 0.92, "RPBE": 0.96}, "top_over_the_element_eV": {"r²SCAN": 0.18, "PBEsol": -0.45, "RPBE": 0.27}, "end_over_start_eV": {"r²SCAN": 0.46, "PBEsol": 0.38, "RPBE": 0.49}, "log10_of_the_hop's_rate_per_s": {"100 °C": {"r²SCAN": -1.1, "PBEsol": 0.4, "RPBE": -0.1, "spread": 1.5}, "400 °C": {"r²SCAN": 5.4, "PBEsol": 6.2, "RPBE": 6.0, "spread": 0.8}}, "in_r²SCAN": {"start's_distance_from_the_void_Å": 0.5, "at_the_start": {"neighbours": {"N": {"count": 6, "shortest_Å": 2.2, "mean_Å": 2.42}, "Si": {"count": 2, "shortest_Å": 2.78, "mean_Å": 2.9}, "Ti": {"count": 8, "shortest_Å": 3.03, "mean_Å": 3.25}}, "charge_e": null, "moment_μB": 0.0, "cell's_moment_μB": 0.3, "atoms_near": "N 0.07 1.73 1.35; N 0.52 1.49 -1.64; N 1.88 -0.89 1.04; N 0.72 -1.52 -1.67; N -2.01 -1.20 -0.51; Si 0.90 0.00 -2.63; N -2.59 1.37 0.41; Si -1.62 1.82 1.80; Ti 1.95 -2.29 -0.35; Ti 1.61 0.40 2.55; Ti -2.65 -0.83 1.28; Ti -2.72 0.26 -1.61; Ti -1.07 -2.79 -1.17; Ti 0.63 3.15 -0.23; Ti -0.20 -2.94 1.88"}, "host_atoms_displaced_over_1_Å_at_the_start": {"N": 2, "Ti": 2}, "rise_in_the_cell's_pressure_on_insertion_GPa": 1.7, "estimated_change_at_a_relaxed_volume_eV": {"solution_energy": -0.07, "barrier": -0.01}, "at_the_top": {"neighbours": {"N": {"count": 4, "shortest_Å": 2.13, "mean_Å": 2.25}, "Si": {"count": 2, "shortest_Å": 2.72, "mean_Å": 3.06}, "Ti": {"count": 10, "shortest_Å": 2.95, "mean_Å": 3.56}}, "charge_e": null, "moment_μB": 0.0, "atoms_near": "N -0.93 1.52 1.16; N 1.26 -1.36 1.18; N -0.48 1.24 -1.85; N -0.08 -1.77 -1.58; Si -0.06 -0.35 -2.70; Ti 1.13 -2.71 -0.30; Ti 0.93 -0.20 2.82; Ti -0.41 3.00 -0.32; N 1.79 2.73 -0.57; N 1.48 1.75 2.42; N 3.31 0.51 0.50; Si -2.54 1.49 1.70"}, "moving_most_across_the_top": "the guest", "at_the_end": {"neighbours": {"N": {"count": 6, "shortest_Å": 2.25, "mean_Å": 2.36}, "Si": {"count": 2, "shortest_Å": 2.73, "mean_Å": 2.83}, "Ti": {"count": 8, "shortest_Å": 2.71, "mean_Å": 3.25}}, "charge_e": 1.9, "volume_Å³": 12.5, "moment_μB": 0.0}, "jump_Å": 2.22, "neighbours_left_behind": 9, "other_atoms_that_moved_over_1_Å": ["Ti 1.3", "N 1.2", "N 1.2"], "band": [[0.0, 0.0], [0.2, 0.49], [0.9, 1.03], [1.7, 0.07], [1.9, -0.09], [2.0, -0.03], [1.9, -0.07], [2.0, 0.1], [2.1, 0.38], [2.2, 0.49], [2.2, 0.45]], "band's_warnings": ["neb_end_point"], "other_bands'_tops_eV": ["2.24 (unfinished)", "2.68 (unfinished)", "4.88 (unfinished)"], "moved_with_spin": false, "rise_in_the_cell's_pressure_from_start_to_top_GPa": 0.14}}], "run_times": ["a search for paths on the learned potential PET-MAD-S 1.6 (121 atoms): 5,604 s on 16 vCPUs (Intel Xeon).", "r²SCAN relaxations and elastic bands in our DFT code, for a guest in a void, 17 runs (121 atoms): 28 to 140 s each on one H100.", "searches for saddles and their ends with a learned potential, and not DFT, 10 runs (121 atoms): 42 to 136 s each on one shared H100.", "searches for lower electronic states, and single points in r²SCAN, PBEsol and RPBE, in our DFT code, 8 runs (120 to 121 atoms): 41 to 175 s each on one H100.", "a search for paths on the learned potential PET-MAD-S 1.6, 2 runs (121 atoms): 2,061 to 2,505 s each on 4 vCPUs (AMD EPYC, Intel Xeon).", "r²SCAN relaxation of an element's crystal in our DFT code (2 atoms): 22 s on 8 vCPUs (AMD EPYC).", "PBEsol relaxation of an element's crystal in our DFT code (2 atoms): 14 s on 8 vCPUs (AMD EPYC).", "RPBE relaxation of an element's crystal in our DFT code (2 atoms): 13 s on 8 vCPUs (AMD EPYC).", "searches for lower electronic states, and single points in r²SCAN, PBEsol and RPBE, in our DFT code, 2 runs (120 atoms): 40 to 43 s each on one H200."]}